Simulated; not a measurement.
{"formula": "Na3SnSi3O9F", "space_group": "C2/m", "property": "Seebeck coefficient against doping and temperature", "of": {"carriers": "holes"}, "method": {"name": "Boltzmann equation at a constant relaxation time, on HSE06's bands with spin–orbit coupling, as our own script fitted them to its levels and r²SCAN's", "program": "The DFT code and BoltzTraP2 26.3.1", "known_error": "In our only tests with gaps over 1 eV in r²SCAN, on three oxides and TiCoSb, whose gaps reach 2.2 eV, it fell short of all 14 measured coefficients, typically by a third."}, "notes": ["BoltzTraP2 interpolated the bands from 122 k-points that symmetry leaves distinct, and misses further points near the edges by about 1 meV.", "Each mass is that of one parabolic band with as many holes and the same conductivity or Seebeck coefficient.", "The values without an axis are for grains of all orientations side by side. In so low a symmetry the axes are the conductivity's principal ones, which are found anew at each doping and temperature.", "While one sign of carrier conducts, the coefficient depends on how the relaxation time changes with energy, and not on its length. The second set of values has scattering in proportion to the density of states, which in doped crystals missed measurements by more, nearly always falling short, and sometimes had the wrong sign.", "Doping only moves the Fermi level in the static crystal's bands, which is crude at 10²¹ per cm³. Phonon drag and polarons are left out, and whether the crystal can be so doped or so heated isn't calculated.", "The remaining notes are on the crystal's structure and ground state.", "The gap in r²SCAN is typically 20 to 30% too narrow, by our tests."], "caution": "Some of these results are doubtful; see the notes after them.", "values": {"net_doping_per_cm3": [1e+18, 1e+19, 1e+20, 1e+21], "seebeck_coefficient_microvolt_per_K": {"300 K": [697, 498, 301, 104], "600 K": [748, 550, 351, 152], "900 K": [785, 587, 389, 192]}, "seebeck_coefficient_with_scattering_by_density_of_states_microvolt_per_K": {"300 K": [659, 461, 266, 86], "600 K": [724, 525, 327, 130], "900 K": [761, 562, 364, 166]}, "seebeck_coefficient_by_axis_microvolt_per_K": {"best conducting": {"300 K": [691, 493, 295, 111], "600 K": [748, 550, 351, 147], "900 K": [776, 577, 379, 178]}, "second": {"300 K": [710, 512, 313, 95], "600 K": [731, 532, 333, 129], "900 K": [765, 566, 368, 172]}, "third": {"300 K": [685, 486, 290, 110], "600 K": [777, 578, 381, 195], "900 K": [827, 629, 431, 234]}}, "conductivity_over_relaxation_time_1e18_per_ohm_m_s": {"300 K": [0.0044, 0.044, 0.44, 3.8], "600 K": [0.0031, 0.031, 0.3, 2.6], "900 K": [0.0022, 0.022, 0.22, 1.9]}, "conductivity_over_relaxation_time_by_axis_1e18_per_ohm_m_s": {"best conducting": {"300 K": [0.0055, 0.055, 0.54, 4.6], "600 K": [0.0037, 0.037, 0.36, 3.2], "900 K": [0.0026, 0.026, 0.25, 2.2]}, "second": {"300 K": [0.005, 0.05, 0.5, 4.5], "600 K": [0.0035, 0.035, 0.34, 2.8], "900 K": [0.0023, 0.023, 0.22, 1.9]}, "third": {"300 K": [0.0028, 0.028, 0.27, 2.1], "600 K": [0.002, 0.02, 0.2, 1.8], "900 K": [0.0017, 0.017, 0.17, 1.6]}}, "fermi_level_below_the_valence_band_top_eV": {"300 K": [-0.15, -0.09, -0.03, 0.05], "600 K": [-0.36, -0.24, -0.12, 0.02], "900 K": [-0.59, -0.41, -0.23, -0.03]}, "conductivity_mass_in_electron_masses": {"300 K": [6.3, 6.4, 6.4, 7.5], "600 K": [9.2, 9.2, 9.3, 11], "900 K": [13, 13, 13, 15]}, "seebeck_mass_in_electron_masses": {"300 K": [4.8, 4.8, 4.8, 3.8], "600 K": [3.6, 3.6, 3.5, 3.1], "900 K": [3.2, 3.2, 3.2, 3.0]}, "highest_power_factor_over_relaxation_time_1e10_W_per_m_K2_s": {"300 K": 5.6, "600 K": 6.4, "900 K": 7.1}, "doping_at_that_power_factor_per_cm3": {"300 K": 4e+20, "600 K": 6e+20, "900 K": 1e+21}, "seebeck_coefficient_at_that_power_factor_microvolt_per_K": {"300 K": 183, "600 K": 195, "900 K": 192}, "gap_of_these_bands_eV": 5.98}, "structure": {"cell": {"a": 10.561, "b": 13.98, "c": 6.527, "beta": 111.78}, "sites": [["Na", "4i", 0.0112, 0, 0.7626], ["Na", "8j", 0.2423, 0.1356, 0.5796], ["Sn", "4g", 0, 0.2238, 0], ["Si", "4h", 0, 0.2856, 0.5], ["Si", "8j", 0.2023, 0.3895, 0.8986], ["O", "4i", 0.3421, 0, 0.0915], ["O", "8j", 0.051, 0.2227, 0.3387], ["O", "8j", 0.1287, 0.3539, 0.6405], ["O", "8j", 0.1347, 0.114, 0.0364], ["O", "8j", 0.1496, 0.3245, 0.0549], ["F", "4i", 0.1491, 0, 0.5693]], "relaxed_in": "r²SCAN", "starting_structure": "a measured one from the Crystallography Open Database"}, "ground_state": {"method": "r²SCAN", "program": "dft", "energy_above_hull_meV_per_atom": 0, "magnetic_order": "none"}, "notes_on_the_results": {"notes": ["The holes are so heavy that they may hop rather than move in bands, which the calculation assumes.", "The bands are r²SCAN's, corrected by a fit to HSE06's own levels at 36 k-points. Near the edges the fit misses a point that is left out of it by about 3 meV, on average.", "The bands have a gap of 5.98 eV, against a gap of 4.85 eV in r²SCAN with spin–orbit coupling.", "Within 0.3 eV of their top, the valence bands have maxima at the zone-boundary point k = (0, 1, 0) (one valley) and at the zone-boundary point k = (0, 0, 0.5) (one valley, 0.18 eV lower). Here k is in the reciprocal axes of the conventional cell. Valleys with a barrier of under 15 meV between them count as one.", "The highest power factor is sought among the dopings of 10¹⁷ to 10²¹ per cm³ that give the coefficient the carriers' own sign, and leave the Fermi level within 0.5 eV of the gap. At 900 K it is still rising at one of those limits."]}, "run_times": {"this_property": ["r²SCAN+SOC single point with band energies, 6 runs (34 atoms, 24 k-points): from 25 s (bands at 12 k-points) to 82 s (bands at 41 k-points) on 16 vCPUs (Intel Xeon), summing to 5.5 min.", "Gaussian-process model of a hybrid's correction to the bands, 3 runs: 1 s each on 4 vCPUs (AMD EPYC), summing to 3 s.", "HSE06+SOC single point with band energies, 5 runs (34 atoms, 12 k-points, bands at 6 k-points, light settings): 2.3 to 4.0 min each on 32 vCPUs (Intel Xeon), summing to 15 min.", "BoltzTraP2, band interpolation and Boltzmann transport (34 atoms, 21 bands, 122 irreducible k-points): 4 s on 4 vCPUs (AMD EPYC).", "BoltzTraP2, band interpolation and search for valleys (34 atoms, 21 bands, 122 irreducible k-points): 2 s on 4 vCPUs (AMD EPYC).", "Together these used 9.5 vCPU-hours."]}}